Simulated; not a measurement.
{"formula": "LaRhSn2", "space_group": "Cmcm", "property": "dilute substitutional solute", "of": {"solute": "Zr"}, "method": {"name": "r²SCAN supercell, relaxed in a fixed cell and corrected for its strain", "program": "dft", "known_error": "In pure non-magnetic metals, plain r²SCAN missed 22 measured heats of solution by 0.13 eV on average and up to 0.5, 32 changes of volume by 0.6 Å³ and up to 3.8, with transition metals' the worst, and 18 bindings with a vacancy by 0.07 eV and up to 0.2, and all three heats at saturation were 0.3 to 0.7 eV too high; no compound was checked."}, "notes": ["One atom of Zr took the place of one of Sn or La or Rh in a supercell of 48 atoms that repeats every 10.3 Å, and the atoms were relaxed in the fixed cell. Each of four unlike sites was calculated.", "An element's sites are numbered in the order in which the structure lists them.", "The values leave out spin–orbit coupling."], "structure": {"cell": {"a": 4.576, "b": 18.861, "c": 4.618}, "sites": [["La", "4c", 0, 0.112, 0.25], ["Rh", "4c", 0, 0.3205, 0.25], ["Sn", "4c", 0, 0.4556, 0.25], ["Sn", "4c", 0, 0.7492, 0.25]], "relaxed_in": "r²SCAN", "starting_structure": "a calculated one from the Materials Project"}, "values": {"replaces": "Sn", "site": ["Sn", "4c", 0, 0.7492, 0.25], "heat_of_solution_from_its_element_eV": -0.7, "chemical_potential_of_the_replaced_atom_for_that_heat_from_its_element_eV": -0.56, "heat_of_solution_at_saturation_eV": 0.31, "change_of_volume_Å3_per_solute_atom": 2.1}, "ground_state": {"method": "r²SCAN", "program": "dft", "energy_above_hull_meV_per_atom": 0, "magnetic_order": "none"}, "notes_on_the_results": {"notes": ["Its heat of solution on Sn2 is −0.70 eV, counted from ω-Zr (space group P6/mmm, lower in r²SCAN than its usual form), so dissolving it gives off heat. That is for the growth of the host that favours the solute most, with a chemical potential, counted from the element at 0 K, of −0.56 eV for Sn, in equilibrium with solid LaRhSn from the Materials Project. The heat would be 0.34 eV on La, 0.71 eV on Sn1 and 1.26 eV on Rh, in the growth that favours each. So those differences needn't be site preferences. The Zr prefers the site of Sn2 to that of La by 1.75 eV where the host is grown poorest in Sn, the site of Sn2 to that of La by 0.72 eV where it is poorest in La, and the site of Sn2 to that of La by 0.67 eV where it is poorest in Rh. At saturation the heat on Sn2 is 0.31 eV, with chemical potentials, counted from the elements at 0 K, of −1.02 eV for Zr and −0.56 eV for Sn, in equilibrium with solid LaRhSn from the Materials Project, solid Zr₂Rh₃Sn₂ (structure by analogy) and solid LaSn from the Materials Project. That heat depends on how stable solid Zr₂Rh₃Sn₂ really is, for which only a predicted structure was used. The higher the heat at saturation, the less dissolves.", "With the Zr on Sn2, relaxing moves the nearest atoms: 4 Rh by 0.03 Å inwards on average. The Zr ends 0.03 Å off the site, and as nearest neighbours has 4 Rh at 2.63 Å. By the cell's stress and the host's bulk modulus, each atom of Zr would swell the crystal by 2.1 Å³, or 8% of a mean atom's volume. The Zr has next to no moment.", "On La the Zr would change the volume by −10.8 Å³, and has 10 Sn at 3.15 to 4.27 Å and 5 Rh at 3.32 to 3.41 Å. On Rh it would change the volume by +18.4 Å³, and has 5 Sn at 2.79 Å.", "With the Zr on Sn1, a check fails. One La lies 7.4 Å away, about as far as the supercell reaches, yet its bond to one Sn, which is 4.6 Å from the defect, goes from 3.49 to 3.75 Å. So the distortion may be that of the defect and its copies together, and a lone one's may differ. That bears only on a much dearer site's figure.", "No site between the atoms was calculated. Each cell was relaxed again after the Zr had been pushed 0.3 Å off its place, so that no symmetry could hold it. That relaxation gained 0.10 eV for the lone Zr on Sn1, but a later run or check failed there, so the results above leave that out. A lower form may still have been missed. Zero-point motion and the entropy of vibrations are left out."]}, "run_times": {"this_property": ["Choice of a supercell: 3 s on 16 vCPUs (AMD EPYC).", "r²SCAN single point, 14 runs: from 29 s (8 atoms, 720 k-points) to 4.5 min (48 atoms, 120 k-points) on 16 vCPUs (AMD EPYC), summing to 27 min.", "r²SCAN relaxation in a fixed cell, 13 runs (48 atoms, 18 k-points): from 49 s (5 steps) to 1.9 min (7 steps) on 16 vCPUs (AMD EPYC), summing to 17 min.", "Together these used 12 vCPU-hours.", "Its runs, timed or not, include those on the perfect crystal, but not any shared ones behind its elements' energies and its competing phases."]}}